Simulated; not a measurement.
{"formula": "SrPTe3", "space_group": "P2_1/c", "property": "spin–orbit splittings at the band edges", "method": {"name": "r²SCAN with spin–orbit coupling", "program": "dft", "known_error": "In our tests on 11 semiconductors with no atom heavier than tellurium, r²SCAN's split-off energies were typically 5% under the measured ones (in Carrier and Wei, arXiv:cond-mat/0403409), while its gaps are usually too narrow, and its spin splittings have had only one test against measurement (Sakano et al., arXiv:1205.3005)."}, "notes": ["The bands, and so the gap, were made self-consistent with spin–orbit coupling, with no atom moved.", "The crystal has an inversion, which with time reversal keeps every level twofold, so no band's spins are split.", "Coordinates of k are in the reciprocal axes of the conventional cell.", "The remaining notes are on the crystal's structure and ground state.", "The gap in r²SCAN+rVV10 is typically 20 to 30% too narrow, by our tests."], "structure": {"cell": {"a": 7.653, "b": 8.181, "c": 12.729, "beta": 124.59}, "sites": [["Sr", "4e", 0.2223, 0.1022, 0.2546], ["P", "4e", 0.1124, 0.6027, 0.0591], ["Te", "4e", 0.1226, 0.1913, 0.9482], ["Te", "4e", 0.2696, 0.715, 0.9503], ["Te", "4e", 0.3774, 0.0102, 0.7705]], "relaxed_in": "r²SCAN+rVV10", "starting_structure": "a calculated one from the Alexandria database"}, "values": {"r²SCAN_gap_without_the_coupling_eV": 1.44, "r²SCAN_gap_with_the_coupling_eV": 1.37, "valence_top_at": "zone-boundary point k = (0, 0.5, 0.5)", "conduction_bottom_at": "near k = (0.33, 0.33, −0.79)", "valence_spin_splitting_meV": 0, "valence_spin_splitting_coefficient_α_eV_Å": 0, "conduction_spin_splitting_meV": 0, "conduction_spin_splitting_coefficient_α_eV_Å": 0}, "ground_state": {"method": "r²SCAN+rVV10", "program": "dft", "energy_above_hull_meV_per_atom": 32, "magnetic_order": "none"}, "notes_on_the_results": {"notes": ["Without the coupling, neither edge is a threefold level that lies clear of the other bands, so no split-off energy is given."]}, "run_times": {"this_property": ["r²SCAN single point (20 atoms, 18 k-points): 14 s on 4 vCPUs (Intel Xeon).", "r²SCAN single point (20 atoms, 60 k-points): 16 s on 16 vCPUs (AMD EPYC).", "r²SCAN single point with band energies, 3 runs (20 atoms, 18 k-points): from 24 s (bands at 64 k-points) to 29 s (bands at 70 k-points) on 16 vCPUs (AMD EPYC), summing to 78 s.", "r²SCAN single point with band energies (20 atoms, 18 k-points, bands at 8 k-points): 21 s on 4 vCPUs (Intel Xeon).", "r²SCAN+SOC single point with band energies (20 atoms, 18 k-points, with a search for the band edges over many further k-points): 27 s on 16 vCPUs (AMD EPYC).", "Together these used 35 vCPU-minutes."]}}